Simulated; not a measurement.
{"formula": "NaLi3Np2Se6", "space_group": "C2/m", "property": "band gap", "method": {"name": "HSE06, without phonons or spin–orbit coupling", "program": "dft", "known_error": "We have no test on such magnets, and in our tests on four magnetic dioxides of actinides HSE06 missed the measured gap by 0.3 eV on average."}, "notes": ["Whether the gap is direct is judged in the zone of the magnetic cell, which is twice as large as the crystal's primitive cell and folds its bands.", "Spin–orbit coupling, which is left out, splits a partly filled f shell, and may change this gap markedly.", "The remaining notes are on the crystal's structure and ground state.", "A partly filled 5f shell has several states in r²SCAN, and a calculation can end in one that is up to 0.1 eV per atom above the lowest, with another gap and another ranking of the magnetic orders.", "The ground state's moments on neptunium are the spins alone, without the orbital moments that spin–orbit coupling brings. The real moments on neptunium, and their order, may be quite different, or they may vanish.", "r²SCAN puts the filled 5f levels of neptunium too high and the empty ones too low, so the real gap may be much wider than r²SCAN's.", "r²SCAN can choose the wrong magnetic order, or give one to a crystal that really has none."], "values": {"band_gap_eV": 1.58, "gap_type": "indirect, but nearly direct", "least_direct_gap_eV": 1.6, "band_gap_with_spin_orbit_eV": null}, "structure": {"cell": {"a": 17.215, "b": 4.126, "c": 8.167, "beta": 102.09}, "sites": [["Na", "2a", 0, 0, 0], ["Li", "2c", 0, 0, 0.5], ["Li", "4i", 0.3399, 0, 0.1587], ["Np", "4i", 0.3403, 0, 0.6776], ["Se", "4i", 0.1688, 0, 0.5751], ["Se", "4i", 0.1747, 0, 0.0925], ["Se", "4i", 0.4994, 0, 0.7352]], "relaxed_in": "r²SCAN", "starting_structure": "a calculated one from the Alexandria database"}, "ground_state": {"method": "r²SCAN", "program": "dft", "energy_above_hull_meV_per_atom": 36, "band_gap_eV": 0.79, "band_gap_with_spin_orbit_eV": 0.7, "magnetic_order": "antiferromagnetic"}, "notes_on_the_results": {"notes": ["HSE06 with spin–orbit coupling isn't set up here for magnets. The change that the coupling makes in r²SCAN would leave a gap of 1.50 eV, but what it does to this partly filled shell there needn't hold in HSE06."]}, "run_times": {"this_property": ["HSE06 single point with band energies, 2 runs (24 atoms, 18 k-points, bands at 7 k-points, spin-polarised): 22 to 23 min each on 32 vCPUs (Intel Xeon).", "PBEsol+U single point, 2 runs (24 atoms, 6 k-points, spin-polarised): 63 s to 8.9 min each on 4 vCPUs (Intel Xeon).", "PBEsol+U search for the lowest filling of the orbitals (24 atoms, 6 k-points, spin-polarised, light settings): 17 min on 4 vCPUs (Intel Xeon).", "Together these used 26 vCPU-hours."]}}